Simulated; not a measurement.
{"formula": "Ca2Rh4ZnSn3", "space_group": "P-4m2", "property": "Mössbauer parameters", "of": {"nucleus": "119Sn"}, "method": {"name": "r²SCAN", "program": "dft", "known_error": "In our tests its isomer shifts missed 27 measured ones by 0.12 mm/s on average, and its splittings were typically a quarter off, and too large for tin(II)."}, "notes": ["The parameters are for atoms at rest. Velocities are for the γ ray of 23.87 keV. The splitting has the sign of eQVzz, for the excited level's tabulated quadrupole moment Q of −132 mb (Stone, IAEA, INDC(NDS)-0833, 2021). A site's number counts its element's sites in the structure's order.", "The isomer shift is against CaSnO₃ or SnO₂, from the density at the nucleus by a straight line that is fitted to the measured shifts of 27 sites. How well it ranks similar crystals hasn't been tested.", "Spin–orbit coupling is left out, which can move the gradients at and beside Sn. In our tests it moved some heavy elements' by next to nothing, and Bi's in Bi₂Se₃ by over half."], "values": {"sites": {"Sn1": {"isomer_shift_mm_per_s": 1.73, "quadrupole_splitting_mm_per_s": 0.31, "Vzz_1e21_V_per_m2": -3.71, "asymmetry": 0, "Vzz_axis": "along c"}, "Sn2": {"isomer_shift_mm_per_s": 1.67, "quadrupole_splitting_mm_per_s": 0.63, "Vzz_1e21_V_per_m2": -7.57, "asymmetry": 0.04, "Vzz_axis": "along c (towards a neighbouring Rh)"}}, "mean_isomer_shift_mm_per_s": 1.69}, "structure": {"cell": {"a": 4.381, "c": 10.674}, "sites": [["Ca", "2g", 0, 0.5, 0.2508], ["Rh", "1a", 0, 0, 0], ["Rh", "1b", 0.5, 0.5, 0], ["Rh", "2g", 0, 0.5, 0.6272], ["Zn", "1c", 0.5, 0.5, 0.5], ["Sn", "1d", 0, 0, 0.5], ["Sn", "2g", 0, 0.5, 0.8686]], "relaxed_in": "r²SCAN", "starting_structure": "a calculated one from the Alexandria database"}, "ground_state": {"method": "r²SCAN", "program": "dft", "energy_above_hull_meV_per_atom": 35, "magnetic_order": "none"}, "notes_on_the_results": {"notes": ["By Löwdin's projections, Sn1's valence shell holds 1.43 s and 2.95 p electrons, of which the p orbital along the axis of Vzz holds 0.99 electrons, and the two across it 0.98 each on average; Sn2's valence shell holds 1.36 s and 2.86 p electrons, of which the p orbital along the axis of Vzz holds 0.98 electrons, and the two across it 0.94 each on average. These counts move charge from anions to cations, so they compare only between sites with like neighbours, and to about 0.03 electron. In our tests an imbalance of under 0.2 electron followed the gradient poorly. In a few test crystals an s electron was worth about +3.6 mm/s of shift, and a p electron −0.4."]}, "run_times": {"this_property": ["r²SCAN single point with electric field gradients, 2 runs (10 atoms): 18 s (968 k-points) and 28 s (1,960 k-points) on 16 vCPUs (AMD EPYC).", "r²SCAN single point (10 atoms, 432 k-points): 48 s on 4 vCPUs (AMD EPYC).", "Together these used 15 vCPU-minutes."]}}